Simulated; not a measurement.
{"formula": "Tm2NCl3", "space_group": "C2/m", "property": "orbital make-up of the electronic states", "method": {"name": "r²SCAN+rVV10, with Löwdin's projections of the states", "program": "our DFT code", "known_error": "In our tests on 61 crystals, our DFT code and VASP agreed within 0.05 eV on a centre and 1 point on a share nine times in ten, but another choice of orbitals often changes a share by 10 to 60% of itself, and typically moves a centre by 0.1 eV, or by 0.3 for an early metal's d and 0.7 for a metal's p."}, "notes": ["Our DFT code projects the states on free atoms' orbitals, made orthogonal by Löwdin's method, and our own script averages over energy, so counts and shares are approximate.", "A shell's centre is the mean energy of the middle 80% of its filled states, over all its element's atoms, and its marks are the means around their 10% and 90% points. Its count includes its share of the bonds, so a formally empty shell has one too.", "What a shell has below the lowest energy that is counted, as in the 2s bands of N, O and F, is left out, so its count can be short.", "Energies are from the valence-band top, and states are counted down to −12 eV. A shell may have gaps between its marks, so its centre is a mean and needn't be a level. Weight in a distant band can pull a mark far out, and the centre too.", "The shares of the highest filled and the lowest empty state are means over any states that are degenerate with them. Those within 0.3 eV can differ, since a flatter band nearby can outweigh that state.", "The rest of the states lies in shells that aren't named, such as most elements' outer s, or in no orbital, as between the atoms. Most metals' empty p shells aren't projected on, so their neighbours' counts and shares take in part of that weight.", "The d shell of Tm is wide enough to take in part of the neighbours' states, so its weight in the filled states can be too high.", "The remaining notes are on the crystal's structure and ground state.", "Tm is calculated as trivalent, with its 4f electrons held in the core, so their moment and levels are left out. Its PAW file is pslibrary's, regenerated with an added f projector that was set by agreement with VASP.", "Tm's empty 4f level may really lie below the conduction band, and narrow the gap.", "The gap in r²SCAN+rVV10 is usually too narrow, unless a real 4f level lies inside it."], "caution": "The crystal's structure or ground state is in some doubt; see the notes after the results.", "values": {"filled_shells": {"Tm 5d": {"electrons_per_atom": 1.4, "centre_eV": -2.77, "lower_mark_eV": -4.8, "upper_mark_eV": -0.8}, "N 2p": {"electrons_per_atom": 4.1, "centre_eV": -1.16, "lower_mark_eV": -2.8, "upper_mark_eV": -0.5}, "Cl 3p": {"electrons_per_atom": 5.4, "centre_eV": -3.53, "lower_mark_eV": -4.8, "upper_mark_eV": -2.2}}, "shares_within_0.3_eV_of_the_valence_band_top_percent": {"N 2p": 79, "Tm 5d": 12, "Cl 3p": 6, "the rest": 4}, "shares_within_0.3_eV_of_the_conduction_band_bottom_percent": {"Tm 5d": 68, "Cl 3p": 15, "N 2p": 3, "the rest": 14}, "shares_of_the_highest_filled_state_percent": {"N 2p": 82, "Tm 5d": 9, "Cl 3p": 5, "the rest": 4}, "shares_of_the_lowest_empty_state_percent": {"Tm 5d": 68, "Cl 3p": 15, "N 2p": 1, "the rest": 15}}, "structure": {"cell": {"a": 15.333, "b": 3.727, "c": 10.247, "beta": 119.84}, "sites": [["Tm", "4i", 0.0876, 0, 0.4524], ["Tm", "4i", 0.3634, 0, 0.2066], ["N", "4i", 0.0764, 0, 0.6575], ["Cl", "4i", 0.1622, 0, 0.0161], ["Cl", "4i", 0.2731, 0, 0.3857], ["Cl", "4i", 0.4486, 0, 0.7577]], "relaxed_in": "r²SCAN+rVV10", "starting_structure": "a calculated one, made by putting other elements into a structure from the Materials Project or the Crystallography Open Database and relaxing it with the learned potential PET-OMat"}, "ground_state": {"method": "r²SCAN+rVV10", "program": "our DFT code", "energy_above_hull_meV_per_atom": 0, "magnetic_order_without_4f_moments": "none"}, "notes_on_the_results": {"notes": ["The remaining notes are on the crystal's structure and ground state.", "The crystal's strongest bonds, judged by their lengths, formed layers before its relaxation, and now form a three-dimensional network."]}, "run_times": {"this_property": ["Our DFT code, r²SCAN+rVV10 single point with density of states (12 atoms, 7×7×7 k-mesh, 16×16×16 k-mesh for the density of states): 2.7 min on 16 vCPUs (Intel Xeon)."]}}